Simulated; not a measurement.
{"formula": "LiMnPO4", "space_group": "Cmcm", "property": "electric field gradients and quadrupole couplings", "method": {"name": "r²SCAN+U (U = 1.7 eV on Mn)", "program": "dft", "known_error": "In our tests on 74 crystals, none a known magnet or with a U, 83 quadrupole couplings lay typically 10% from the measured ones, but small ones can be far off, and in four salts with nearly degenerate d orbitals Fe's Mössbauer splittings were mostly 1.6 to 3 times too large."}, "notes": ["The gradients are for atoms at rest. Vzz is the tensor's principal value of largest size. A coupling is the size of eQVzz/h, for the isotope's tabulated quadrupole moment Q (Stone, IAEA, INDC(NDS)-0833, 2021). A site's number counts its element's sites in the structure's order.", "The gradients are those of the magnetic state, whose order, uneven filling of the orbitals or slight distortion can give a site a gradient or an asymmetry that the structure's symmetry forbids. Where it makes a site's atoms differ, the largest is given. An NQR line leaves out the hyperfine field of that order, which would split it.", "The remaining notes are on the crystal's structure and ground state.", "In our tests on oxides of divalent Mn or Ni, the gap in r²SCAN with a U was mostly too narrow, by up to 1.8 eV.", "r²SCAN+U can choose the wrong magnetic order, or give one to a crystal that really has none."], "caution": "Some of these results are doubtful; see the notes after them.", "structure": {"cell": {"a": 5.59, "b": 8.386, "c": 6.227}, "sites": [["Li", "4c", 0, 0.3354, 0.25], ["Mn", "4a", 0, 0, 0], ["P", "4c", 0, 0.6459, 0.25], ["O", "8f", 0, 0.2521, 0.5473], ["O", "8g", 0.2214, 0.5316, 0.25]], "relaxed_in": "r²SCAN+U (U = 1.7 eV on Mn)", "starting_structure": "a calculated one from the Materials Cloud three-dimensional crystals database, as copied in the data set Massive Atomic Diversity"}, "values": {"sites": {"Li": {"Vzz_1e21_V_per_m2": -0.22, "asymmetry": 0.03, "isotope": "7Li", "quadrupole_coupling_size_MHz": 0.21, "highest_NQR_line_MHz": 0.105}, "Mn": {"Vzz_1e21_V_per_m2": -3.01, "asymmetry": 0.81, "Vzz_axis": "along b (towards a neighbouring O)", "isotope": "55Mn", "quadrupole_coupling_size_MHz": 24.1, "highest_NQR_line_MHz": 6.57}, "P": {"Vzz_1e21_V_per_m2": -1.49, "asymmetry": 0.83}, "O1": {"Vzz_1e21_V_per_m2": 9.2, "asymmetry": 0.39, "isotope": "17O", "quadrupole_coupling_size_MHz": 5.69, "highest_NQR_line_MHz": 1.66}, "O2": {"Vzz_1e21_V_per_m2": 9.16, "asymmetry": 0.06, "isotope": "17O", "quadrupole_coupling_size_MHz": 5.67, "highest_NQR_line_MHz": 1.7}}}, "ground_state": {"method": "r²SCAN+U", "program": "dft", "energy_above_hull_meV_per_atom": 17, "magnetic_order": "antiferromagnetic"}, "notes_on_the_results": {"notes": ["By Löwdin's projections, Mn's d orbitals hold 5.21 electrons, and dxy + dx²−y² − (dxz + dyz)/2 − dz² is −0.01, with z along the axis of Vzz. These counts move charge from anions to cations, so they compare only between sites with like neighbours, and to about 0.03 electron. A positive imbalance makes Vzz more positive, but uneven p orbitals, which aren't counted, often outweigh it.", "Where the asymmetry is near 1, Vzz's sign and axis say little.", "The remaining notes are on the crystal's structure and ground state.", "The crystal lies 17 meV per atom above another structure of this formula, a measured one (COD 9011037) in space group Pnma."]}, "run_times": {"this_property": ["r²SCAN+U single point with electric field gradients (14 atoms, 288 k-points, spin-polarised): 13 s on 16 vCPUs (AMD EPYC).", "r²SCAN+U single point (14 atoms, 288 k-points, spin-polarised): 16 s on 16 vCPUs (AMD EPYC).", "Together these used 7.7 vCPU-minutes."]}}